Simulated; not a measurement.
{"formula": "ScMgAuGa", "space_group": "F-43m", "property": "Mössbauer parameters", "of": {"nucleus": "197Au"}, "method": {"name": "r²SCAN", "program": "dft", "known_error": "In our tests on ten salts, and no alloy, its splittings missed the measured ones by 0.4 mm/s on average, and by as much where they were small."}, "notes": ["The parameters are for atoms at rest. They are calculated with harder PAW data than usual. Velocities are for the γ ray of 77.3 keV.", "The line was fitted to shifts from −1.47 to +2.45 mm/s, so one outside that range may be further off.", "The values leave out spin–orbit coupling."], "values": {"sites": {"Au": {"isomer_shift_mm_per_s": null, "quadrupole_splitting_mm_per_s": 0}}}, "structure": {"cell": {"a": 6.632}, "sites": [["Sc", "4a", 0, 0, 0], ["Mg", "4b", 0.5, 0.5, 0.5], ["Au", "4c", 0.25, 0.25, 0.25], ["Ga", "4d", 0.75, 0.75, 0.75]], "relaxed_in": "r²SCAN", "starting_structure": "a calculated one from the Open Quantum Materials Database"}, "ground_state": {"method": "r²SCAN", "program": "dft", "energy_above_hull_meV_per_atom": 28, "magnetic_order": "none"}, "notes_on_the_results": {"notes": ["At Au the isomer shift comes out as +4.94 mm/s.", "By Löwdin's projections, Au's d orbitals hold 9.65 electrons. These counts move charge from anions to cations, so they compare only between sites with like neighbours, and to about 0.03 electron.", "The isomer shift is against a source in Pt, from the density at the nucleus by a straight line that is fitted to the measured shifts of 12 sites. It misses those by nearly a fifth of their range, so the shift isn't given as a value."]}, "run_times": {"this_property": ["r²SCAN single point with electric field gradients, 2 runs (4 atoms, 800 eV cutoff): 29 s (5,488 k-points) and 52 s (24×24×24 k-mesh) on 4 vCPUs (AMD EPYC).", "r²SCAN single point (4 atoms, 14×14×14 k-mesh): 11 s on 4 vCPUs (AMD EPYC).", "Together these used 6.1 vCPU-minutes."]}}